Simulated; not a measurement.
{"material": "P6/mmm YCu₅(10-10) on P6₃/mmc Ho(0001)", "family": "joints between two conductors", "design": {"substrate": "Ho", "film": "YCu5", "fit": 1}, "method": "One abrupt interface between two stoichiometric slabs in vacuum, at 0 K, with the film strained to the substrate. Indices are on the axes of each space group's standard setting. Each crystal was relaxed beforehand in r²SCAN+rVV10 in VASP. The learned potential PET-MAD ranked its faces and endings, and with D3 chose the arrangement, and but for magnetic metals and some other magnets set the film's thinning and inner displacements and each slab's far face, which DFT holds as they are. r²SCAN+rVV10 in our DFT code (PAW, 480 eV, dipole correction) relaxed up to 6 Å on each side of the interface, and the same atoms of each slab alone, for up to three pairs of endings. The values are those of the pair with the highest work of separation less the cost of its two cuts, which is the potential's less what the bare slabs gain in DFT.", "check_against_measurements": {"summary": "The works were compared with published values for 30 pairs. The 6 pairs of solid elements, whose values rest on estimated surface energies, were 0.27 J/m² off (root mean square), but the 24 of a metal on a carbide, nitride or boride, mostly measured as liquid drops and then raised by 28% (the median by which the solid metals' calculated surface energies exceed their liquids' measured surface tensions), were 1.3 J/m² too high on average, and their differences hardly beat predicting none (1.15 against 1.26 J/m²). The work functions of 41 faces, nearly all of elements, were 0.31 eV off, and 0.11 eV too low on average. Works between other compounds, and the distance, are unchecked. About a fifth of the library was added after this comparison: most of its magnets, ordered alloys and semimetals, every crystal of over 24 atoms, and those with Pr, Nd or a noble gas.", "properties": {"work of separation": {"bar": "missed, with an error in a change of 1.18 J/m², against a bar of 0.45 and 1.44 for predicting no change", "least_change_taken_as_resolved": "1.45 J/m²"}, "contact potential": {"bar": "missed, with an error in a change of 0.41 eV, against a bar of 0.30 and 0.82 for predicting no change", "least_change_taken_as_resolved": "0.45 eV"}}}, "known_limit": "Where our DFT code holds a lanthanide's 4f shell in the core, it uses pslibrary's PAW files with an added f projector. That projector was set by agreement with VASP, so a repeat in VASP isn't wholly independent.", "warnings": ["The 4f electrons of Ho are held in the core, as for a trivalent atom, by pslibrary's PAW files with an added f projector that was set by agreement with VASP.", "Nothing tests how far the two crystals would react in time, or whether this interface could be grown. Other faces, endings or oxygen contents can give very different values."], "substrate": {"formula": "Ho", "space_group": "P6_3/mmc", "lattice_lengths_A": [3.595, 3.595, 5.544], "face": "(0001)", "cells_in_the_ending": 1, "outer_planes_before_relaxing": "Ho, Ho at 2.8 Å", "bare_work_function_eV": 3.36}, "film": {"formula": "YCu5", "space_group": "P6/mmm", "lattice_lengths_A": [4.995, 4.995, 4.01], "face": "(10-10)", "cells_in_the_ending": 1, "outer_planes_before_relaxing": "Cu, Cu₂ at 0.7 Å, Cu at 1.4 Å, YCu at 2.9 Å", "on_the_relaxed_bare_face": "each element's outermost atom lies at a depth of 0.0 Å for Cu and 2.7 Å for Y", "note": "The lattice lengths are the unstrained crystal's, and the bare levels the strained film's.", "bare_work_function_eV": 4.35}, "fit": "5 cells of YCu₅(10-10) on 9 of Ho(0001), with [1-21-6] along [5-4-10], in 100.7 Å² and 135 atoms; the film is strained by +1.1% and −0.5% in the plane and −0.1% along its normal", "values": {"work_of_separation_J_per_m2": 3.17, "shortest_distance_across_A": 2.65, "contact_potential_eV": 0.99}, "standard_errors": {}, "definitions": {"work_of_separation_J_per_m2": "The energy to part the interface into two relaxed slabs, with the film still strained.", "shortest_distance_across_A": "The shortest distance between an atom of the substrate and one of the film.", "contact_potential_eV": "The film's work function less the substrate's, on the bare faces that join."}, "search": ["the learned potential PET-MAD, with D3's dispersion, relaxed 32 placings of 2 pairs of endings, and has a work of separation of 3.12 J/m² for this one", "Ho ends, before relaxing and in one cell of its face, in Ho, Ho at 2.8 Å", "YCu₅ ends, before relaxing and in one cell of its face, in Cu, Cu₂ at 0.7 Å, Cu at 1.4 Å, YCu at 2.9 Å", "the potential has no spin, and was given Y in place of Ho"], "other_endings": ["in the same DFT with YCu₅ ending in YCu, Cu at 1.4 Å, Cu₂ at 2.2 Å, Cu at 2.9 Å, which ranks 0.72 J/m² behind: contact potential +0.05 eV and work of separation 2.44 J/m², with a bare work function of 3.41 eV for YCu₅ and Cu–Ho nearest across (its joined cell's furthest atom, of Ho, moved 0.41 Å)"], "bonding": "shortest distance across 2.65 Å (Cu–Ho, the film's atom first); contacts within 1.17 times their covalent radii and 0.7 Å of both atoms' shortest: Cu–Ho 42.7 per nm² at 2.65–3.36 Å", "structure": {"cell_A": [[-1.797, 9.339, 0.0], [-10.784, 0.0, 0.0], [0.0, 0.0, 38.4]], "symbols": "Ho Ho Ho Ho Ho Ho Ho Ho Ho Ho Ho Ho Ho Ho Ho Ho Ho Ho Ho Ho Ho Ho Ho Ho Ho Ho Ho Ho Ho Ho Ho Ho Ho Ho Ho Ho Ho Ho Ho Ho Ho Ho Ho Ho Ho Y Cu Cu Cu Cu Cu Y Cu Cu Cu Cu Cu Y Cu Cu Cu Cu Cu Y Cu Cu Cu Cu Cu Y Cu Cu Cu Cu Cu Y Cu Cu Cu Cu Cu Y Cu Cu Cu Cu Cu Y Cu Cu Cu Cu Cu Y Cu Cu Cu Cu Cu Y Cu Cu Cu Cu Cu Y Cu Cu Cu Cu Cu Y Cu Cu Cu Cu Cu Y Cu Cu Cu Cu Cu Y Cu Cu Cu Cu Cu Y Cu Cu Cu Cu Cu", "substrate_atoms": 45, "positions_from_the_learned_potential_A": [[-5.39, 1.02, 6.95], [-7.19, 2.07, 9.71], [-5.39, 1.04, 12.58], [-7.16, 2.09, 15.42], [-5.34, 0.98, 18.13], [-7.19, 4.14, 6.95], [-8.99, 5.19, 9.71], [-7.19, 4.15, 12.58], [-8.99, 5.07, 15.49], [-6.95, 4.03, 18.56], [-8.99, 7.25, 6.95], [-10.78, 8.3, 9.71], [-8.99, 7.26, 12.58], [-10.71, 8.31, 15.41], [-8.99, 7.04, 18.22], [-1.8, 1.02, 6.95], [-3.59, 2.07, 9.71], [-1.8, 1.04, 12.58], [-3.56, 2.15, 15.42], [-2.02, 1.27, 18.56], [-3.59, 4.14, 6.95], [-5.39, 5.19, 9.71], [-3.59, 4.15, 12.58], [-5.44, 5.25, 15.46], [-3.57, 4.42, 18.13], [-5.39, 7.25, 6.95], [-7.19, 8.3, 9.71], [-5.39, 7.26, 12.58], [-7.17, 8.27, 15.44], [-5.38, 7.34, 18.67], [-8.99, 1.02, 6.95], [-10.78, 2.07, 9.71], [-8.99, 1.04, 12.58], [-10.82, 1.99, 15.57], [-8.68, 1.03, 18.39], [-10.78, 4.14, 6.95], [-1.8, 5.19, 9.71], [-10.78, 4.15, 12.58], [-1.74, 5.25, 15.4], [-10.97, 4.19, 18.38], [-1.8, 7.25, 6.95], [-3.59, 8.3, 9.71], [-1.8, 7.26, 12.58], [-3.68, 8.33, 15.49], [-1.74, 7.63, 18.2], [-4.45, 2.73, 31.42], [-4.64, 9.27, 31.45], [-2.12, 1.79, 30.07], [-4.01, 0.4, 29.37], [-6.33, 1.33, 29.36], [-4.46, 2.73, 28.63], [-2.12, 1.8, 27.22], [-5.17, 0.86, 27.21], [-4.46, 2.73, 25.81], [-6.34, 1.33, 25.08], [-4.01, 0.39, 25.08], [-6.8, 3.66, 24.35], [-4.45, 2.73, 22.93], [-4.62, 9.28, 22.94], [-2.11, 1.76, 21.47], [-3.99, 0.38, 20.77], [-6.38, 1.4, 20.76], [-4.43, 2.7, 20.11], [-9.12, 4.6, 31.42], [-7.51, 1.8, 31.45], [-6.79, 3.66, 30.07], [-8.68, 2.27, 29.37], [-11.01, 3.19, 29.36], [-9.13, 4.6, 28.63], [-6.79, 3.67, 27.22], [-9.84, 2.73, 27.21], [-9.13, 4.6, 25.81], [-11.01, 3.2, 25.08], [-8.68, 2.26, 25.08], [-11.47, 5.53, 24.4], [-9.16, 4.65, 22.96], [-7.51, 1.77, 22.94], [-6.8, 3.69, 21.48], [-8.71, 2.35, 20.88], [-10.96, 3.13, 20.94], [-9.1, 4.66, 20.2], [-3.01, 6.47, 31.42], [-1.4, 3.67, 31.45], [-11.46, 5.53, 30.07], [-2.57, 4.14, 29.37], [-4.89, 5.06, 29.36], [-3.02, 6.47, 28.63], [-11.46, 5.54, 27.22], [-3.73, 4.6, 27.21], [-3.02, 6.46, 25.81], [-4.9, 5.06, 25.08], [-2.57, 4.13, 25.08], [-5.35, 7.4, 24.34], [-2.98, 6.42, 22.96], [-1.4, 3.7, 22.95], [-11.45, 5.53, 21.23], [-2.52, 4.05, 20.76], [-4.92, 5.04, 20.75], [-2.99, 6.36, 20.19], [-7.69, 8.33, 31.42], [-6.07, 5.53, 31.45], [-5.35, 7.4, 30.07], [-7.25, 6.0, 29.37], [-9.57, 6.93, 29.36], [-7.69, 8.33, 28.63], [-5.35, 7.41, 27.22], [-8.41, 6.47, 27.21], [-7.69, 8.33, 25.81], [-9.58, 6.93, 25.08], [-7.24, 6.0, 25.08], [-10.02, 9.26, 24.39], [-7.71, 8.38, 22.94], [-6.07, 5.52, 22.94], [-5.34, 7.39, 21.56], [-7.23, 6.08, 20.78], [-9.55, 6.95, 20.94], [-7.73, 8.42, 20.14], [-10.56, 0.86, 31.42], [-10.75, 7.4, 31.45], [-10.02, 9.26, 30.07], [-11.92, 7.87, 29.37], [-3.46, 8.8, 29.36], [-10.57, 0.86, 28.63], [-10.02, 9.28, 27.22], [-2.3, 8.33, 27.21], [-10.57, 0.86, 25.81], [-3.47, 8.8, 25.08], [-11.91, 7.87, 25.08], [-2.11, 1.8, 24.35], [-10.54, 0.82, 22.96], [-10.75, 7.4, 22.97], [-10.04, 9.3, 21.29], [-11.94, 7.88, 20.92], [-3.46, 8.71, 20.78], [-10.62, 0.84, 20.2]], "relaxed_positions_A": [[-5.39, 1.02, 6.95], [-7.19, 2.07, 9.71], [-5.39, 1.04, 12.58], [-7.16, 2.09, 15.35], [-5.32, 0.95, 18.02], [-7.19, 4.14, 6.95], [-8.99, 5.19, 9.71], [-7.19, 4.15, 12.58], [-8.99, 5.05, 15.41], [-6.94, 3.98, 18.49], [-8.99, 7.25, 6.95], [-10.78, 8.3, 9.71], [-8.99, 7.26, 12.58], [-10.71, 8.3, 15.34], [-8.95, 7.02, 18.11], [-1.8, 1.02, 6.95], [-3.59, 2.07, 9.71], [-1.8, 1.04, 12.58], [-3.56, 2.15, 15.33], [-2.01, 1.32, 18.48], [-3.59, 4.14, 6.95], [-5.39, 5.19, 9.71], [-3.59, 4.15, 12.58], [-5.45, 5.26, 15.38], [-3.57, 4.41, 18.02], [-5.39, 7.25, 6.95], [-7.19, 8.3, 9.71], [-5.39, 7.26, 12.58], [-7.17, 8.26, 15.35], [-5.36, 7.34, 18.55], [-8.99, 1.02, 6.95], [-10.78, 2.07, 9.71], [-8.99, 1.04, 12.58], [-10.81, 1.99, 15.5], [-8.66, 0.98, 18.28], [-10.78, 4.14, 6.95], [-1.8, 5.19, 9.71], [-10.78, 4.15, 12.58], [-1.75, 5.26, 15.32], [-10.95, 4.19, 18.27], [-1.8, 7.25, 6.95], [-3.59, 8.3, 9.71], [-1.8, 7.26, 12.58], [-3.69, 8.35, 15.39], [-1.75, 7.67, 18.08], [-4.45, 2.74, 31.31], [-4.64, 9.28, 31.34], [-2.12, 1.8, 29.96], [-4.02, 0.41, 29.26], [-6.34, 1.33, 29.25], [-4.46, 2.74, 28.53], [-2.12, 1.81, 27.11], [-5.17, 0.87, 27.11], [-4.46, 2.74, 25.7], [-6.35, 1.34, 24.98], [-4.01, 0.4, 24.98], [-6.79, 3.67, 24.25], [-4.46, 2.73, 22.81], [-4.63, 9.27, 22.81], [-2.09, 1.75, 21.35], [-3.98, 0.38, 20.61], [-6.38, 1.43, 20.6], [-4.43, 2.7, 19.97], [-9.13, 4.61, 31.31], [-7.52, 1.81, 31.34], [-6.79, 3.67, 29.96], [-8.69, 2.27, 29.26], [-11.01, 3.2, 29.25], [-9.13, 4.61, 28.53], [-6.79, 3.68, 27.11], [-9.85, 2.74, 27.11], [-9.13, 4.6, 25.7], [-11.02, 3.2, 24.98], [-8.68, 2.27, 24.98], [-11.47, 5.54, 24.31], [-9.16, 4.64, 22.86], [-7.51, 1.78, 22.82], [-6.82, 3.71, 21.37], [-8.71, 2.35, 20.74], [-10.96, 3.14, 20.82], [-9.11, 4.67, 20.1], [-3.02, 6.47, 31.31], [-1.41, 3.67, 31.34], [-11.46, 5.54, 29.96], [-2.58, 4.14, 29.26], [-4.9, 5.07, 29.25], [-3.02, 6.47, 28.53], [-11.47, 5.55, 27.11], [-3.74, 4.6, 27.11], [-3.02, 6.47, 25.7], [-4.91, 5.07, 24.98], [-2.57, 4.14, 24.98], [-5.35, 7.4, 24.24], [-3.0, 6.41, 22.84], [-1.41, 3.71, 22.83], [-11.45, 5.52, 21.11], [-2.51, 4.03, 20.61], [-4.92, 5.05, 20.6], [-2.96, 6.35, 20.06], [-7.69, 8.34, 31.31], [-6.08, 5.54, 31.34], [-5.35, 7.4, 29.96], [-7.25, 6.01, 29.26], [-9.57, 6.94, 29.25], [-7.7, 8.34, 28.53], [-5.35, 7.41, 27.11], [-8.41, 6.47, 27.11], [-7.69, 8.34, 25.7], [-9.58, 6.94, 24.98], [-7.24, 6.01, 24.98], [-10.02, 9.27, 24.29], [-7.71, 8.39, 22.83], [-6.07, 5.53, 22.81], [-5.34, 7.39, 21.41], [-7.22, 6.09, 20.61], [-9.55, 6.96, 20.81], [-7.75, 8.44, 20.03], [-10.56, 0.87, 31.31], [-10.75, 7.41, 31.34], [-10.03, 9.27, 29.96], [-11.92, 7.88, 29.26], [-3.46, 8.8, 29.25], [-10.57, 0.87, 28.53], [-10.03, 9.28, 27.11], [-2.3, 8.34, 27.11], [-10.57, 0.87, 25.7], [-3.47, 8.81, 24.98], [-11.92, 7.87, 24.98], [-2.12, 1.81, 24.25], [-10.55, 0.82, 22.85], [-10.76, 7.4, 22.85], [-10.03, 9.31, 21.17], [-11.93, 7.88, 20.78], [-3.46, 8.7, 20.61], [-10.6, 0.85, 20.08]], "largest_force_eV_per_A": 0.026}, "run_times": ["structure search with the learned potential PET-MAD and D3 (135 atoms): 154 s on 16 vCPUs (Intel Xeon).", "r²SCAN+rVV10 relaxation of a slab in our DFT code, 5 runs (45 to 135 atoms): 56 to 765 s each on 16 vCPUs (AMD EPYC, Intel Xeon).", "r²SCAN+rVV10 single point of a slab in our DFT code, 5 runs (45 to 135 atoms): 100 to 834 s each on 16 vCPUs (AMD EPYC, Intel Xeon)."]}